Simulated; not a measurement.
{"formula": "Ba5Ru2O9(O2)", "space_group": "C2/c", "property": "refractive index and optical absorption", "method": {"name": "r²SCAN by independent particles, moved to HSE06's gap, without excitons, local fields, phonons or spin–orbit coupling", "program": "dft", "known_error": "We have no test on magnets, and in our tests on 54 other crystals with direct gaps over 1.2 eV, it missed the refractive index measured below the gap by 3% on average."}, "notes": ["In a magnet one shift for all transitions is crude, and those within an ion's own shell, which colour many such crystals, are missing.", "Local fields, which are strong in an O–O pair, would lower the index most along its bond, and can halve the birefringence.", "The onsets share the error of HSE06's gap. In our one test on a magnet of a 4d or 5d metal HSE06's gap was about 2 eV wider than the measured one, and in 44 magnetic insulators of 3d metals it missed by 0.7 eV on average.", "The remaining notes are on the crystal's structure and ground state.", "r²SCAN can choose the wrong magnetic order, or give one to a crystal that really has none."], "caution": "The crystal's structure or ground state is in some doubt; see the notes after the results.", "structure": {"cell": {"a": 5.982, "b": 10.311, "c": 18.093, "beta": 91}, "sites": [["Ba", "4e", 0, 0.1645, 0.25], ["Ba", "8f", -0.001, 0.4995, 0.3613], ["Ba", "8f", 0.0061, 0.165, 0.4833], ["Ru", "8f", 0.0051, 0.1677, 0.6739], ["O", "4e", 0, 0.6837, 0.25], ["O", "8f", 0.0091, 0.011, 0.6206], ["O", "8f", 0.1073, 0.4637, 0.5001], ["O", "8f", 0.2209, 0.2435, 0.8872], ["O", "8f", 0.2214, 0.0955, 0.7526], ["O", "8f", 0.2413, 0.2445, 0.6219]], "relaxed_in": "r²SCAN", "starting_structure": "a calculated one from the Alexandria database"}, "values": {"refractive_index_at_long_wavelengths": 2.19, "electronic_permittivity": 4.78, "refractive_index_at_589_nm": 2.31, "refractive_index_at_589_nm_by_polarisation": {"at 21° from b": 2.26, "at 21° from a": 2.29, "at 5° from c": 2.38}, "birefringence_at_long_wavelengths": 0.075, "birefringence_at_589_nm": 0.116, "abbe_number": null, "onset_of_direct_absorption_at_1_per_μm_eV": 2.78, "onset_above_band_gap_eV": 0.06, "onset_of_direct_absorption_at_10_per_μm_eV": 2.92, "direct_absorption_at_589_nm_per_μm": 0, "efficiency_of_an_ideal_solar_cell_0.5_μm_thick_by_direct_absorption_percent": 7.6}, "ground_state": {"method": "r²SCAN", "program": "dft", "energy_above_hull_meV_per_atom": 0, "magnetic_order": "antiferromagnetic"}, "notes_on_the_results": {"notes": ["Every transition is moved up by 1.20 eV, which makes the least direct gap 2.72 eV, as in HSE06. That is also its band gap.", "The transition across r²SCAN's least direct gap is forbidden or nearly so: its Kane energy 2|p|²/m is under 0.01 eV. The first transition at that point whose mean Kane energy is 1 eV or more lies 1.50 eV higher.", "Some polarisation reaches 1 per μm at 2.73 eV, and at 2.81 eV all of them do, a spread of 0.08 eV. The first polarisation lies at 40° from c and the last at 26° from b, 80° apart.", "Up to 10 eV, the mean ε₂, smoothed, has 6 peaks, of which the lowest in energy and the most prominent are 3.0 at 3.1 eV, 3.5 at 4.5 eV, 2.7 at 5.6 eV and 6.4 at 8.5 eV.", "The mean index rises by 0.1607 from 656 to 486 nm, for an Abbe number of 8.2, which doesn't count, since the crystal absorbs at or near those wavelengths.", "Sunlight (AM1.5G) offers 3.8 mA/cm² above the band gap of 2.72 eV, of which a film 500 nm thick on a mirror, with no reflection at its front, absorbs 3.4. With only the radiative loss of a perfect absorber with that gap, a film's efficiency would be 7.6%.", "The remaining notes are on the crystal's structure and ground state.", "Against the structure on which the magnetic orders were first compared, the lowest one's relaxation strains the crystal by up to 1.6% and shifts atoms by up to 0.11 Å.", "Without a U, the gap in r²SCAN of a compound with moments on an open d shell can be several times too narrow.", "The ground state leaves out spin–orbit coupling, which is strong on Ru, and can change or remove the moments, and with them the order and any gap."]}, "run_times": {"this_property": ["HSE06 single point with band energies (72 atoms, 6 k-points, bands at 3 k-points, spin-polarised): 2.0 min on 32 vCPUs (AMD EPYC).", "r²SCAN single point with independent-particle optics (72 atoms, 32 k-points, 369 empty bands, spin-polarised): 1.7 h on 32 vCPUs (AMD EPYC).", "r²SCAN single point with independent-particle optics (72 atoms, 32 k-points, 1 k-point for the optics, 244 empty bands, spin-polarised): 7.5 min on 16 vCPUs (AMD EPYC).", "Together these used 59 vCPU-hours."]}}